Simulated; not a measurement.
{"formula": "Bi2MgZrO6", "space_group": "R3", "property": "band gap", "method": {"name": "HSE06, without phonons or spin–orbit coupling, but for the values that name the coupling", "program": "dft", "known_error": "In our tests on 56 compounds of Tl, Pb or Bi, HSE06 without spin–orbit coupling missed the measured gap by 0.5 eV on average, and was usually too wide."}, "notes": ["The change that spin–orbit coupling makes to the gap is from HSE06 made self-consistent with it.", "In our tests on 16 gaps under 4 eV, HSE06 with the coupling was 0.2 eV narrower than measured on average, and it can be 1 eV narrower in an ionic crystal.", "Coordinates of k are in the reciprocal axes of the conventional cell."], "values": {"band_gap_eV": 4.27, "gap_type": "indirect", "valence_top_at": "zone-boundary point k = (0, 0, 1.5)", "conduction_bottom_at": "zone-boundary point k = (0, 0.5, 1)", "least_direct_gap_eV": 4.34, "least_direct_gap_at": "zone-boundary point k = (0, 0.5, 1)", "band_gap_with_spin_orbit_eV": 3.81, "least_direct_gap_with_spin_orbit_eV": 3.87}, "structure": {"cell": {"a": 5.743, "c": 14.382}, "sites": [["Bi", "3a", 0, 0, 0], ["Bi", "3a", 0, 0, 0.4965], ["Mg", "3a", 0, 0, 0.7131], ["Zr", "3a", 0, 0, 0.2148], ["O", "9b", 0.097, 0.3609, 0.7764], ["O", "9b", 0.1042, 0.7475, 0.277]], "relaxed_in": "r²SCAN", "starting_structure": "a calculated one from the Alexandria database"}, "ground_state": {"method": "r²SCAN", "program": "dft", "energy_above_hull_meV_per_atom": 48, "band_gap_eV": 3.55, "band_gap_with_spin_orbit_eV": 3.09, "magnetic_order": "none"}, "run_times": {"this_property": ["HSE06 single point with band energies, 2 runs (10 atoms, bands at 4 k-points): 15 s (3×3×3 k-mesh) and 22 s (50 k-points) on 16 vCPUs (AMD EPYC).", "HSE06+SOC single point with band energies (10 atoms, 3×3×3 k-mesh, bands at 4 k-points): 86 s on 16 vCPUs (AMD EPYC).", "Together these used 33 vCPU-minutes."]}}